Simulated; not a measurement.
{"formula": "Ca2Rh5B4", "space_group": "Fmmm", "property": "surface energy and work function", "of": {"face": "(0 1 0)", "terminations": ["Ca2Rh, with 2 B at 1.58 Å beneath it as cut", "2 B, with 4 Rh at 0.87 Å beneath it as cut"]}, "method": {"name": "r²SCAN on a slab", "program": "dft", "known_error": "In our r²SCAN tests, work functions were 0.2 eV too low on average and up to 0.7 (37 faces of 16 crystals), and five elements' mean surface energies within 21% of measurement; compounds' are untested."}, "notes": ["The surface stress is rough: in our test on one face of a metal, it went from 0.8 to 1.9 N/m with the mesh and the thickness.", "The cut breaks 26.1 Ca–Rh (3.05 to 3.22 Å), 19.6 Ca–B (2.99 to 3.16 Å), 6.5 Rh–B (2.15 Å) and 6.5 Rh–Rh (2.80 Å) bonds per nm², besides 6.5 Ca–B (3.31 Å) contacts, for the two new faces together.", "The slab's two sides differ, so its energy and stress are their means, and any pair of numbers is in the order of the terminations.", "The slab is bare and stoichiometric. A learned potential (PET-OMat) chose its cut and starting positions, from which r²SCAN relaxed it, with its middle held. A reconstruction may have been missed, and no other thickness was tried."], "values": {"mean_surface_energy_J_per_m2": 1.74, "work_function_eV": [3.7, 5.38], "mean_tensile_surface_stress_averaged_over_directions_N_per_m": 0.0, "outer_atoms_move_out_from_slab_middle_A": [{"Ca": -0.1, "Rh": -0.04}, {"B": -0.3}]}, "structure": {"cell": {"a": 5.471, "b": 9.772, "c": 11.2}, "sites": [["Ca", "8i", 0, 0, 0.3574], ["Rh", "4a", 0, 0, 0], ["Rh", "8e", 0.25, 0.25, 0], ["Rh", "8f", 0.25, 0.25, 0.25], ["B", "16m", 0, 0.1612, 0.1303]], "relaxed_in": "r²SCAN", "starting_structure": "a measured one from the Crystallography Open Database", "slab": {"atoms": 33, "thickness_A": 14.7, "surface_cell": {"a": 5.47, "b": 6.23, "gamma": 64.0}}}, "ground_state": {"method": "r²SCAN", "program": "dft", "energy_above_hull_meV_per_atom": 4, "magnetic_order": "none"}, "notes_on_the_results": {"notes": ["Another cut of this face gives 1.63 J/m²."]}, "run_times": {"this_property": ["The learned potential PET-OMat, first guess at the structure, which DFT may not use (11 atoms): 7 s on 4 vCPUs (AMD EPYC).", "The learned potential PET-OMat, screening and relaxations of candidate slabs, 3 runs (at most 112 atoms): from 67 s (1 face) to 5.4 min (13 faces) on 16 vCPUs (AMD EPYC), summing to 8.0 min.", "r²SCAN relaxation in a fixed cell, 6 runs (cell with vacuum): from 19 s (22 atoms, 49 k-points, 4 steps) to 2.3 min (66 atoms, 24 k-points, 5 steps) on 16 vCPUs (AMD EPYC), summing to 7.0 min.", "r²SCAN single point, 12 runs: from 20 s (11 atoms, 1,200 k-points) to 2.8 min (66 atoms, 45 k-points, cell with vacuum) on 16 vCPUs (AMD EPYC), summing to 12 min.", "Together these used 7.3 vCPU-hours.", "These runs were for 6 cuts of its faces together."]}}